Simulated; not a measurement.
{"formula": "CoSi", "space_group": "C2/m", "property": "orbital make-up of the electronic states", "method": {"name": "r²SCAN, with Löwdin's projections of the states", "program": "our DFT code", "known_error": "In our tests on 61 crystals, our DFT code and VASP agreed within 0.05 eV on a centre and 1 point on a share nine times in ten, but another choice of orbitals often changes a share by 10 to 60% of itself, and typically moves a centre by 0.1 eV, or by 0.3 for an early metal's d and 0.7 for a metal's p."}, "notes": ["Our DFT code projects the states on free atoms' orbitals, made orthogonal by Löwdin's method, and our own script averages over energy, so counts and shares are approximate.", "A shell's centre is the mean energy of the middle 80% of its filled states, over all its element's atoms, and its marks are the means around their 10% and 90% points. Its count includes its share of the bonds, so a formally empty shell has one too.", "Energies are from the Fermi level, and states are counted down to −12 eV, or −17 for Si 3p. A shell may have gaps between its marks, so its centre is a mean and needn't be a level. Weight in a distant band can pull a mark far out, and the centre too.", "Densities of states are of both spins, and are converged to about 5%, except beside narrow peaks and in dips. Those at the Fermi level are averaged over about 0.1 eV, so beside a steep edge they take in its tail.", "The rest of the states lies in shells that aren't named, such as most elements' outer s, or in no orbital, as between the atoms. Most metals' empty p shells aren't projected on, so their neighbours' counts and shares take in part of that weight.", "The remaining notes are on the crystal's structure and ground state.", "r²SCAN puts the magnetic metals Cr, Fe and Co too low in energy beside many of their compounds, so one that has been made can seem unstable, most of all where that element is among its competing phases."], "caution": "The crystal's structure or ground state is in some doubt; see the notes after the results.", "structure": {"cell": {"a": 8.143, "b": 2.737, "c": 3.926, "beta": 104.47}, "sites": [["Co", "4i", 0.1148, 0, 0.3047], ["Si", "4i", 0.3783, 0, 0.1848]], "relaxed_in": "r²SCAN", "starting_structure": "a calculated one from the Alexandria database"}, "values": {"filled_shells": {"Co 3d": {"electrons_per_atom": 8.1, "centre_eV": -2.75, "lower_mark_eV": -5.2, "upper_mark_eV": -1.2}, "Si 3p": {"electrons_per_atom": 2.8, "centre_eV": -5.88, "lower_mark_eV": -10.8, "upper_mark_eV": -2.2}}, "states_at_the_fermi_level_per_eV_per_atom": 0.36, "mean_states_per_eV_per_atom_in_ranges_from_the_fermi_level": {"−1.5 to 0 eV": 0.48, "−0.3 to 0 eV": 0.15, "0 to 0.3 eV": 0.6, "0 to 1.5 eV": 0.44}, "shares_at_the_fermi_level_percent": {"Co 3d": 80, "Si 3p": 13, "the rest": 7}, "states_at_the_fermi_level_per_eV_per_atom_of_its_element": {"Co 3d": 0.58, "Si 3p": 0.091}}, "ground_state": {"method": "r²SCAN", "program": "our DFT code", "energy_above_hull_meV_per_atom": 90, "magnetic_order": "antiferromagnetic"}, "notes_on_the_results": {"notes": ["Within 1.5 eV of the Fermi level the density of states, per eV and atom and averaged over about 0.1 eV, is highest (1.14) at the lower end of that range. Within 1.5 eV of the Fermi level it is lowest (0.10) at −0.25 eV.", "The remaining notes are on the crystal's structure and ground state.", "The crystal lies 90 meV per atom above another structure of this formula, a measured one (COD 1010036) in space group P2_13.", "DFT often gives a metal weak moments that the real one lacks, so this one's may not be real."]}, "run_times": {"this_property": ["Our DFT code, r²SCAN single point with density of states (8 atoms, 585 k-points, 3,672-point k-mesh for the density of states, spin-polarised): 27 s on 16 vCPUs (AMD EPYC)."]}}